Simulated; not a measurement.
{"title": "Later ligand exchange, on amorphous Ta₂O₅ with 4.7 OH per nm²: first TiCl₄ binds at O–H and loses Cl as HCl; and in this step the grafted group loses Cl as HCl to another O–H", "sort": "later ligand exchange", "process": "Steps of this sort occur in a precursor's half-cycle of atomic layer deposition. These molecules and this surface are one of many combinations that were calculated for comparison, and need not be a working process.", "equation": "O–H* + O–TiCl₃* → (O)₂TiCl₂* + HCl", "notation": "A star marks what is bound to the surface. The atoms before a grafted atom count the surface's hydrogens that its ligands have taken, and it may be bonded to more.", "surface": "amorphous Ta₂O₅ with 4.7 OH per nm², carrying the product of O–H* + TiCl₄ → O–TiCl₃* + HCl. Its Ti atom is bonded to two O and one OH of the face's own", "molecules": ["TiCl₄, titanium tetrachloride", "HCl, hydrogen chloride"], "series": [{"series": "on several surfaces: first TiCl₄ binds at X–H and loses Cl as HCl; and in this step the grafted group loses Cl as HCl to another X–H", "what_changes": "the surface", "here": "amorphous Ta₂O₅ with 4.7 OH per nm²"}, {"series": "on amorphous Ta₂O₅ with 4.7 OH per nm²: first MCl₄ binds at O–H and loses Cl as HCl; and in this step the grafted group loses Cl as HCl to another O–H", "what_changes": "the central atom M", "here": "Ti"}, {"series": "on amorphous Ta₂O₅ with 4.7 OH per nm²: first TiL₄ binds at O–H and loses L as HL; and in this step the grafted group loses L as HL to another O–H", "what_changes": "the ligand L", "here": "Cl"}, {"series": "on amorphous Ta₂O₅ with 4.7 OH per nm²: TiCl₄ loses one Cl after another, the first as it arrives from the gas", "what_changes": "the number of ligands already lost", "here": 1}], "method": {"slab": "The slab was cut from a glass that the learned potential PET-MAD-S 1.6 quenched from the melt, and that r²SCAN+rVV10 relaxed to zero stress. Its lower part is held, and carries three split water molecules. That potential placed the water, and annealed the slab, and r²SCAN+rVV10 then chose among several forms. This is one patch of 1.3 nm² of one glass, whose sites differ from each other and from other patches'. For this record DFT relaxed all but the 49 held atoms of the slab's 105 (Ta₂₄TiH₁₁O₆₆Cl₃), in a periodic cell of 11.13 by 11.42 Å at 92° (1.27 nm²) that is 27.5 Å high.", "dft": "Plane-wave PAW DFT in our DFT code, with a cutoff of 540 eV (around which the plane waves fade out), the Γ point alone, Gaussian smearing of 0.01 eV and a dipole correction. Each gas is one molecule in a box, at the same cutoff. Structures were converged on r²SCAN+rVV10's own forces, to 0.03 eV/Å unless a doubt says otherwise, by our optimiser, in which a learned potential only chooses the next point. Each energy is then a single point with a search for lower electronic states, magnetic ones included. The values in HSE06-D3(BJ), rev-vdW-DF2, RPBE and ωB97M-V are such single points on r²SCAN+rVV10's structures, and not those methods' own minima or saddles. RPBE has no dispersion term, so can put a state that dispersion binds, as it does a large adsorbed molecule, far too high.", "search": "Paths were searched with the potential PET-MAD (PET-MAD-S 1.6, learned from r²SCAN without spin), with D3(BJ) added. From 42 choices of reacting atoms it relaxed 206 poses with the bonds half made, tried to climb from 32 of them to saddles, and drove the bonds from 20 other starts, and found 30 paths, repeats included. The choices were of these sorts: at an OH bonded to one Ta and one Ti, with that group's own hydrogen; at an OH bonded to one Ta, with that group's own hydrogen; at an OH bonded to two Ta, with that group's own hydrogen; at an OH bonded to one Ta and one Ti, with the proton of a neighbour, an OH bonded to one Ta; at an OH bonded to two Ta, with the proton of a neighbour, an OH bonded to one Ta; at an OH bonded to one Ta, with the proton of a neighbour, an OH bonded to two Ta; at an O atom bonded to two Ta, with the proton of a neighbour, an OH bonded to two Ta; with the proton of an OH bonded to two Ta, the Ti keeping the bonds that it has; and 1 more. A second learned potential made 168 further searches for saddles. 8 of the lowest paths were then tried in DFT. The record gives one that runs downhill from the gas if there is one, and otherwise the lowest, preferring those without side reactions. Each saddle has a negative curvature in DFT, and was followed down on both sides. A lower path, or another reaction altogether, may exist.", "zero_point_terms": "They are harmonic, from the vibrations of 11 atoms at and around the reacting bonds, with all the others held. Each is for r²SCAN+rVV10's own states, and needn't suit a method whose value is between others.", "warnings": "The optimiser's points go through the program's interface for dynamics, which can warn of a trajectory's energy whenever the search jumps to an unrelated structure. A real change of electronic state at a given structure shows against its single point, and is then listed as a doubt."}, "known_errors": ["This sort of step missed our check against measurements. Against 4 measured apparent activation energies, of silanes with silica's OH and of water with Al–CH₃, with zero-point terms added, r²SCAN+rVV10 was off by 0.27 eV on average (31% of their mean size), and too low in 2. On the same structures the error was 0.26 eV (30%) in HSE06-D3(BJ), 0.28 eV (33%) in rev-vdW-DF2, 0.48 eV (56%) in RPBE. Of 5 differences over 0.3 eV between those cases, r²SCAN+rVV10 had the right sign in 3, and was off by 0.45 eV (55%) on average. One reference was measured in supercritical CO₂, and one is our slope through two measured rates. No barrier of a metal precursor, or on a nitride, was checked. As a rough test of energies, one molecule's ligand exchanges in r²SCAN+rVV10 released this share of a whole cycle's measured heat, which includes the film's condensation: 72% for Al₂O₃.", "In 97 random steps of this kind, searched with one potential, a second search with twice the tries found a path more than 0.1 eV lower, or one with no barrier, in 16, where barriers averaged 0.9 eV. Three slower ones hadn't ended, and neither search can find a mechanism that wasn't among its routes.", "On our structures, mostly of non-metals, VASP's single points repeated 133 of r²SCAN+rVV10's barriers to 0.008 eV on average (1% of their mean size), and 159 reaction energies to 0.012 eV (1%). A finer k-mesh moved such values by under 0.01 eV on average (under 1%), and by 0.17 eV at most.", "Energies are electronic ones, extrapolated to no smearing, with no zero-point, thermal or entropy terms and no spin–orbit coupling. They hold for this slab and coverage, and the slab's size wasn't varied for this case."], "doubts": ["Some of these results are doubtful; see the notes after them."], "reacting_bonds": {"site_and_mechanism": "at an OH bonded to one Ta, with that group's own hydrogen", "bonds_to_form": ["H95–Cl105", "Ti102–O94"], "bonds_to_break": ["O94–H95"], "bonds_free_to_break_or_stay": ["Ti102–Cl105"]}, "outcome": "Two saddles were found on the path.", "values": [{"quantity": "barrier", "definition": "The energy of saddle 2 less that of the surface before the step. It's the path's largest rise from a minimum to a later saddle. The path itself starts 0.04 eV above the latter, and no barrier between those two was calculated.", "eV": {"r²SCAN+rVV10": 0.79, "HSE06-D3(BJ)": 0.76, "rev-vdW-DF2": 0.71, "RPBE": 0.42, "ωB97M-V": 0.9}, "agreement": "The slab's 4 methods with dispersion span 0.19 eV, or 24% of r²SCAN+rVV10's value.", "zero_point_term_to_add_eV": {"r²SCAN+rVV10": -0.05}}, {"quantity": "reverse barrier", "definition": "The energy of saddle 2 less that of the path's end. It's the largest such rise on the way back from the path's end.", "eV": {"r²SCAN+rVV10": 0.39, "HSE06-D3(BJ)": 0.43, "rev-vdW-DF2": 0.41, "RPBE": 0.62, "ωB97M-V": 0.56}, "agreement": "The slab's 4 methods with dispersion span 0.17 eV, or 44% of r²SCAN+rVV10's value.", "zero_point_term_to_add_eV": {"r²SCAN+rVV10": 0.03}}, {"quantity": "reaction energy", "definition": "The energy of the products apart less that of the surface before the step. It's negative where the step releases energy. The surface after was relaxed from this path's end, and may not be in its lowest form.", "eV": {"r²SCAN+rVV10": 0.67, "HSE06-D3(BJ)": 0.63, "rev-vdW-DF2": 0.52, "RPBE": -0.21, "ωB97M-V": 0.59}, "agreement": "The slab's 4 methods with dispersion agree on the sign, and span 0.15 eV, or 22% of r²SCAN+rVV10's value. RPBE, without dispersion, has the opposite sign to r²SCAN+rVV10.", "zero_point_term_to_add_eV": {"r²SCAN+rVV10": -0.13}}, {"quantity": "reaction energy before anything leaves", "definition": "The energy of the path's end less that of the surface before the step.", "eV": {"r²SCAN+rVV10": 0.4, "HSE06-D3(BJ)": 0.33, "rev-vdW-DF2": 0.29, "RPBE": -0.2, "ωB97M-V": 0.34}, "agreement": "The slab's 4 methods with dispersion agree on the sign, and span 0.11 eV, or 28% of r²SCAN+rVV10's value. RPBE, without dispersion, has the opposite sign to r²SCAN+rVV10.", "zero_point_term_to_add_eV": {"r²SCAN+rVV10": -0.08}}, {"quantity": "desorption energy of what leaves", "definition": "The energy of the products apart less that of the path's end. It includes the surface's relaxation afterwards, and no barrier to it was searched for.", "eV": {"r²SCAN+rVV10": 0.27, "HSE06-D3(BJ)": 0.3, "rev-vdW-DF2": 0.23, "RPBE": -0.01, "ωB97M-V": 0.25}, "agreement": "The slab's 4 methods with dispersion agree on the sign, and span 0.07 eV, or 26% of r²SCAN+rVV10's value.", "zero_point_term_to_add_eV": {"r²SCAN+rVV10": -0.05}}], "rate_constants": {"about": "log₁₀ of rates in s⁻¹ over one saddle at one site, by harmonic transition-state theory. Each takes its method's energies, and r²SCAN+rVV10's quantum vibrations of the atoms that the zero-point terms cover, with those under 50 cm⁻¹ raised to that. The spread is that of the methods with dispersion. It isn't the whole error, since tunnelling, other paths, anharmonic motion and the other atoms' entropy are left out. None is given where a barrier is too low for the theory, or from a molecule that the method binds by under 3kT. They haven't been checked against measurements, and aren't rates of growth or etching.", "tables": [{"of": "From the surface before the step over saddle 2.", "rates": [{"celsius": 100, "log10_per_second": {"r²SCAN+rVV10": 2.5, "HSE06-D3(BJ)": 2.9, "rev-vdW-DF2": 3.7, "RPBE": 7.5, "ωB97M-V": 1.0}, "spread_in_decades": 2.7}, {"celsius": 200, "log10_per_second": {"r²SCAN+rVV10": 4.6, "HSE06-D3(BJ)": 5.0, "rev-vdW-DF2": 5.5, "RPBE": 8.5, "ωB97M-V": 3.5}, "spread_in_decades": 2.0}, {"celsius": 300, "log10_per_second": {"r²SCAN+rVV10": 6.0, "HSE06-D3(BJ)": 6.3, "rev-vdW-DF2": 6.7, "RPBE": 9.2, "ωB97M-V": 5.0}, "spread_in_decades": 1.7}, {"celsius": 400, "log10_per_second": {"r²SCAN+rVV10": 7.0, "HSE06-D3(BJ)": 7.2, "rev-vdW-DF2": 7.6, "RPBE": 9.7, "ωB97M-V": 6.1}, "spread_in_decades": 1.5}]}, {"of": "Backwards from the path's end over saddle 2. The molecule can desorb instead, so this doesn't rank gases by how readily they react.", "rates": [{"celsius": 100, "log10_per_second": {"r²SCAN+rVV10": 5.8, "HSE06-D3(BJ)": 5.3, "rev-vdW-DF2": 5.5, "RPBE": null, "ωB97M-V": 3.5}, "spread_in_decades": 2.3}, {"celsius": 200, "log10_per_second": {"r²SCAN+rVV10": 6.9, "HSE06-D3(BJ)": 6.6, "rev-vdW-DF2": 6.7, "RPBE": null, "ωB97M-V": 5.1}, "spread_in_decades": 1.8}, {"celsius": 300, "log10_per_second": {"r²SCAN+rVV10": 7.6, "HSE06-D3(BJ)": 7.3, "rev-vdW-DF2": 7.5, "RPBE": null, "ωB97M-V": 6.2}, "spread_in_decades": 1.4}, {"celsius": 400, "log10_per_second": {"r²SCAN+rVV10": 8.2, "HSE06-D3(BJ)": 7.9, "rev-vdW-DF2": 8.0, "RPBE": null, "ωB97M-V": 6.9}, "spread_in_decades": 1.3}]}]}, "notes": ["A separate search over sites and conformers found no product of this equation alone that lies more than 0.05 eV below this path's."], "states": {"about": "All of these are r²SCAN+rVV10's, unless a key names another method. An atom's number is its place in the cell, and a bonded neighbour is any atom within about 1.3 times the sum of the covalent radii, which at a saddle can be a mere contact. Energies count from the surface before the step, with any arriving gas far away. An imaginary wavenumber is from DFT's curvature along a direction that the optimiser's model gave, so its size is a lower limit. Stiff vibrations are the harmonic ones above 1300 cm⁻¹, of the atoms around the reacting bonds alone. A slab's gap and edges are those of the whole thin slab at its k-points, surface states and underside included, so they aren't the material's own. Where a molecule has no bound empty level, its LUMO is a state of its box. The dipole is the whole cell's, and is positive where its positive end is on top.", "in_order": [{"state": "the surface before the step", "is": "a minimum", "energy_eV": 0.0, "lengths_Å": {"H95–Cl105": 5.16, "Ti102–O94": 3.61, "O94–H95": 0.97, "Ti102–Cl105": 2.29}, "stiff_vibrations_per_cm": [3422, 3684], "bonded_neighbours_Å": {"O94": "H95 0.97, Ta77 1.87", "H95": "O94 0.97", "Ti102": "O84 1.96, O100 2.01, O64 2.32, Cl103 2.22, Cl104 2.28, Cl105 2.29", "Cl105": "Ti102 2.29"}, "bader_charges_e": {"O94": -1.19, "H95": 0.63, "Ti102": 2.2, "Cl105": -0.6}, "gap_eV": {"r²SCAN+rVV10": 3.13, "HSE06-D3(BJ)": 4.33}, "band_edges_from_the_vacuum_eV": {"r²SCAN+rVV10": {"highest_filled": -7.73, "lowest_empty": -4.6}, "HSE06-D3(BJ)": {"highest_filled": -8.49, "lowest_empty": -4.16}}, "dipole_e_Å": -0.42}, {"state": "the path's start", "is": "a minimum", "energy_eV": 0.04, "lengths_Å": {"H95–Cl105": 3.6, "Ti102–O94": 3.59, "O94–H95": 0.97, "Ti102–Cl105": 2.27}}, {"state": "saddle 1", "is": "a saddle", "energy_eV": 0.28, "lengths_Å": {"H95–Cl105": 3.2, "Ti102–O94": 2.71, "O94–H95": 0.96, "Ti102–Cl105": 2.3}, "angles_deg": {"O94–H95–Cl105": 78, "Ti102–Cl105–H95": 71, "H95–O94–Ti102": 119, "Cl105–Ti102–O94": 77}, "imaginary_wavenumber_per_cm": 85, "stiff_vibrations_per_cm": [3758, 3862], "bonded_neighbours_Å": {"O94": "H95 0.96, Ta77 1.94", "H95": "O94 0.96", "Ti102": "O84 1.92, O100 2.04, Cl103 2.19, Cl105 2.30, Cl104 2.31", "Cl105": "Ti102 2.30"}, "bader_charges_e": {"O94": -1.22, "H95": 0.61, "Ti102": 2.19, "Cl105": -0.59}, "gap_eV": {"r²SCAN+rVV10": 3.1, "HSE06-D3(BJ)": 4.22}, "dipole_e_Å": -0.34, "other_bonds_since_the_reactants": "O64–Ti102 parted"}, {"state": "intermediate 1", "is": "a minimum", "energy_eV": 0.18, "lengths_Å": {"H95–Cl105": 3.04, "Ti102–O94": 2.17, "O94–H95": 0.96, "Ti102–Cl105": 2.33}, "other_bonds_since_the_reactants": "O64–Ti102 parted"}, {"state": "saddle 2", "is": "a saddle", "energy_eV": 0.79, "lengths_Å": {"H95–Cl105": 1.76, "Ti102–O94": 1.97, "O94–H95": 1.06, "Ti102–Cl105": 3.35}, "angles_deg": {"O94–H95–Cl105": 153, "Ti102–Cl105–H95": 44, "H95–O94–Ti102": 102, "Cl105–Ti102–O94": 55}, "imaginary_wavenumber_per_cm": 86, "stiff_vibrations_per_cm": [2070, 3819], "bonded_neighbours_Å": {"O94": "H95 1.06, Ti102 1.97, Ta77 2.03", "H95": "O94 1.06", "Ti102": "O84 1.94, O94 1.97, O100 1.98, Cl104 2.21, Cl103 2.21", "Cl105": "none"}, "bader_charges_e": {"O94": -1.22, "H95": 0.6, "Ti102": 2.21, "Cl105": -0.68}, "gap_eV": {"r²SCAN+rVV10": 2.31, "HSE06-D3(BJ)": 3.37}, "dipole_e_Å": -0.68, "other_bonds_since_the_reactants": "O64–Ti102 parted"}, {"state": "the path's end", "is": "a minimum", "energy_eV": 0.4, "lengths_Å": {"H95–Cl105": 1.3, "Ti102–O94": 1.82, "O94–H95": 1.9, "Ti102–Cl105": 4.28}, "stiff_vibrations_per_cm": [2697, 3837], "bonded_neighbours_Å": {"O94": "Ti102 1.82, Ta77 1.97", "H95": "Cl105 1.30", "Ti102": "O94 1.82, O84 1.96, O100 2.02, Cl104 2.21, Cl103 2.23", "Cl105": "H95 1.30"}, "bader_charges_e": {"O94": -1.13, "H95": 0.35, "Ti102": 2.2, "Cl105": -0.37}, "gap_eV": {"r²SCAN+rVV10": 3.61, "HSE06-D3(BJ)": 4.8}, "dipole_e_Å": -0.5, "other_bonds_since_the_reactants": "O64–Ti102 parted"}, {"state": "the surface after the step", "is": "a minimum", "lengths_Å": {"Ti102–O94": 1.79}, "stiff_vibrations_per_cm": [3837], "bonded_neighbours_Å": {"O94": "Ti102 1.79, Ta77 1.95", "Ti102": "O94 1.79, O84 1.97, O100 2.02, Cl104 2.23, Cl103 2.24"}, "bader_charges_e": {"O94": -1.09, "Ti102": 2.2}, "gap_eV": {"r²SCAN+rVV10": 3.59, "HSE06-D3(BJ)": 4.78}, "band_edges_from_the_vacuum_eV": {"r²SCAN+rVV10": {"highest_filled": -7.74, "lowest_empty": -4.15}, "HSE06-D3(BJ)": {"highest_filled": -8.51, "lowest_empty": -3.73}}, "dipole_e_Å": -0.39, "other_bonds_since_the_reactants": "O64–Ti102 parted"}, {"state": "the leaving gas", "is": "a molecule of HCl", "lengths_Å": {"H95–Cl105": 1.28}, "stiff_vibrations_per_cm": [2971], "bonded_neighbours_Å": {"H95": "Cl105 1.28", "Cl105": "H95 1.28"}, "bader_charges_e": {"H95": 0.29, "Cl105": -0.29}, "homo_lumo_gap_eV": {"r²SCAN+rVV10": 7.77, "HSE06-D3(BJ)": 8.29}}]}, "structures": {"about": "Positions in Å of the reacting groups and the atoms that hold them, with the vacuum along +z. The slab is periodic in its plane, so two bonded atoms may be printed a cell apart. The minima and saddles are r²SCAN+rVV10's.", "the path's start": "O64 6.12 -4.18 15.33; Ta77 6.48 0.20 16.14; O84 5.76 -1.88 16.31; O94 6.32 0.15 18.00; H95 6.10 -0.51 18.68; O100 4.06 -3.64 16.83; Ti102 5.93 -3.38 17.52; Cl103 5.33 -2.47 19.45; Cl104 5.85 -5.63 18.05; Cl105 8.18 -3.33 17.85", "saddle 1": "O64 6.06 -4.17 15.19; Ta77 6.53 0.26 16.05; O84 5.84 -1.74 16.25; O94 6.40 -0.03 17.96; H95 6.92 0.33 18.69; O100 4.18 -3.32 17.02; Ti102 5.90 -2.70 17.91; Cl103 4.90 -2.03 19.75; Cl104 6.10 -4.96 18.30; Cl105 8.15 -2.60 18.38", "saddle 2": "O64 5.98 -4.22 15.20; Ta77 6.57 0.32 15.92; O84 5.93 -1.66 16.03; O94 6.41 -0.19 17.88; H95 7.31 -0.17 18.46; O100 4.37 -3.02 17.16; Ti102 5.96 -2.11 17.91; Cl103 4.97 -2.01 19.88; Cl104 7.34 -3.82 18.03; Cl105 8.86 -0.82 18.98", "the path's end": "O64 6.01 -4.22 15.24; Ta77 6.55 0.32 16.00; O84 5.90 -1.65 16.01; O94 6.34 -0.16 17.90; H95 7.87 0.32 18.92; O100 4.32 -3.03 17.13; Ti102 5.77 -1.89 17.95; Cl103 4.54 -1.82 19.81; Cl104 7.55 -3.13 18.36; Cl105 9.11 0.43 19.28"}, "notes_on_the_results": {"doubts": ["The step draws O100 and O94, which are to hold Ti102, from 4.6 to 3.5 Å apart. Its energies include any strain of that, and may be far lower at a closer pair."]}, "run_times": ["search for the lowest product with the learned potential PET-MAD and D3(BJ), 2 runs (105 to 107 atoms): 336 to 495 s each on 16 vCPUs (Intel Xeon).", "first guesses at the step's saddles with the learned potential PET-MAD and D3(BJ), 2 runs (105 to 107 atoms): 410 to 552 s each on 16 vCPUs (AMD EPYC).", "relaxations with a learned potential, and not DFT, 2 runs (103 to 105 atoms): 17 to 60 s each on one shared H100.", "checks of the proposed structures with the learned potential PET-MAD and D3(BJ), 3 runs (105 to 107 atoms): 37 to 140 s each on 8 vCPUs (AMD EPYC, Intel Xeon).", "r²SCAN+rVV10 relaxation in our DFT code, with the learned potential PET-MAD choosing the steps, 11 runs (102 to 105 atoms): 52 to 347 s each on 16 vCPUs (AMD EPYC, Intel Xeon).", "r²SCAN+rVV10 single point in our DFT code, with a search for lower electronic states, 18 runs (102 to 105 atoms): 88 to 285 s each on 16 vCPUs (AMD EPYC, AMD EPYC 9755, Intel Xeon, Intel Xeon 6975P-C).", "r²SCAN+rVV10 relaxation of a molecule in our DFT code, with the learned potential PET-MAD choosing the steps, 2 runs (2 to 5 atoms): 14 to 19 s each on 8 vCPUs (AMD EPYC).", "r²SCAN+rVV10 single point of a molecule in our DFT code, with a search for lower electronic states, 2 runs (2 to 5 atoms): 20 to 27 s each on 8 vCPUs (AMD EPYC, AMD EPYC 9755).", "search for the step's paths with the learned potential PET-MAD and D3(BJ) (105 atoms): 5,074 s on 16 vCPUs (AMD EPYC).", "searches for saddles and their ends with a learned potential, and not DFT, 3 runs (105 atoms): 36 to 263 s each on one shared H100.", "turning groups about their bonds, with no energies: 3 s on 4 vCPUs (Intel Xeon).", "r²SCAN+rVV10 search for saddles and their ends in our DFT code, with the learned potential PET-MAD choosing the steps (105 atoms): 4,029 s on 16 vCPUs (Intel Xeon).", "rev-vdW-DF2 single point of a molecule in our DFT code, with a search for lower electronic states (2 atoms): 14 s on 8 vCPUs (AMD EPYC).", "RPBE single point of a molecule in our DFT code, with a search for lower electronic states (2 atoms): 6 s on 8 vCPUs (AMD EPYC).", "HSE06-D3(BJ) single point of a molecule in our DFT code, with a search for lower electronic states (2 atoms): 13 s on 8 vCPUs (AMD EPYC).", "ωB97M-V single point of a molecule in our DFT code, with a search for lower electronic states (2 atoms): 35 s on 8 vCPUs (AMD EPYC).", "rev-vdW-DF2 single point in our DFT code, with a search for lower electronic states (105 atoms): 129 s on 16 vCPUs (Intel Xeon).", "RPBE single point in our DFT code, with a search for lower electronic states (105 atoms): 93 s on 16 vCPUs (Intel Xeon).", "HSE06-D3(BJ) single point in our DFT code, with a search for lower electronic states (105 atoms): 24 s on one H100.", "ωB97M-V single point in our DFT code, with a search for lower electronic states (105 atoms): 41 s on one H100.", "rev-vdW-DF2 single points on 4 structures in our DFT code, with a search for lower electronic states (105 atoms): 648 s on 16 vCPUs (Intel Xeon).", "RPBE single points on 4 structures in our DFT code, with a search for lower electronic states (105 atoms): 246 s on 16 vCPUs (AMD EPYC 9755).", "HSE06-D3(BJ) single points on 4 structures in our DFT code, with a search for lower electronic states (105 atoms): 81 s on one H100.", "ωB97M-V single points on 4 structures in our DFT code, with a search for lower electronic states (105 atoms): 153 s on one H100.", "r²SCAN+rVV10 force constants by finite differences in our DFT code, 5 runs (103 to 105 atoms): 638 to 1,142 s each on 16 vCPUs (AMD EPYC, AMD EPYC 9755, Intel Xeon).", "r²SCAN+rVV10 force constants by finite differences in our DFT code (2 atoms): 31 s on 8 vCPUs (AMD EPYC 9755)."]}